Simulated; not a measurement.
{"formula": "Ba2SiS8O28", "space_group": "P2_1/c", "property": "relaxed structure and formation energy", "method": {"name": "r²SCAN", "program": "dft", "known_error": "On oxides and halides in our tests, it missed measured formation enthalpies by 0.07 eV per atom and volumes by 1% on average. Its competing phases and elements may have used any of our builds. Put on one zero, their energies agreed within 0.13 meV per atom in nine of ten, but about one magnetic run in fifty ended in another state."}, "notes": ["The hull is built from a list of measured and predicted phases of these elements, in the same method. Most of those were relaxed by a learned potential and then loosely by DFT, which in a few left the potential's cell as it was.", "A label such as S1 counts that element's sites, in the structure's order.", "Our list of phases has no other structure of this formula, so none was compared.", "The gap in r²SCAN is typically 20 to 30% too narrow, by our tests."], "structure": {"cell": {"a": 7.335, "b": 13.597, "c": 13.617, "beta": 114.26}, "sites": [["Ba", "4e", 0.3476, 0.1396, 0.659], ["Si", "2a", 0, 0, 0], ["S", "4e", 0.1222, 0.7082, 0.5812], ["S", "4e", 0.19, 0.5323, 0.892], ["S", "4e", 0.2565, 0.0753, 0.2231], ["S", "4e", 0.2594, 0.1413, 0.9406], ["O", "4e", 0.0217, 0.0497, 0.6573], ["O", "4e", 0.0385, 0.7129, 0.0074], ["O", "4e", 0.0359, 0.1812, 0.8655], ["O", "4e", 0.0812, 0.0188, 0.1404], ["O", "4e", 0.1284, 0.6146, 0.5232], ["O", "4e", 0.2103, 0.0726, 0.3253], ["O", "4e", 0.2188, 0.0562, 0.0004], ["O", "4e", 0.2439, 0.1776, 0.1963], ["O", "4e", 0.2678, 0.0055, 0.4999], ["O", "4e", 0.3103, 0.6049, 0.8695], ["O", "4e", 0.3053, 0.7238, 0.6725], ["O", "4e", 0.3345, 0.1087, 0.8652], ["O", "4e", 0.3657, 0.2172, 0.0141], ["O", "4e", 0.4409, 0.0262, 0.243]], "relaxed_in": "r²SCAN", "before_relaxation": {"source": "a guess, made by putting other elements into another crystal's structure, and relaxing or resizing it with learned potentials", "space_group": "P2_1/c", "cell": {"a": 7.22, "b": 13.312, "c": 13.747, "beta": 114.31}, "sites": [["Ba", "4e", 0.3564, 0.1374, 0.6597], ["Si", "2a", 0, 0, 0], ["S", "4e", 0.1198, 0.7125, 0.5855], ["S", "4e", 0.1803, 0.5285, 0.8893], ["S", "4e", 0.2518, 0.0806, 0.2223], ["S", "4e", 0.2706, 0.1419, 0.9421], ["O", "4e", 0.0353, 0.0445, 0.6604], ["O", "4e", 0.0363, 0.7074, 0.0121], ["O", "4e", 0.0451, 0.1833, 0.8646], ["O", "4e", 0.0766, 0.0229, 0.139], ["O", "4e", 0.1316, 0.6167, 0.5292], ["O", "4e", 0.2034, 0.0776, 0.3235], ["O", "4e", 0.2236, 0.0562, 0.0009], ["O", "4e", 0.237, 0.1854, 0.1965], ["O", "4e", 0.2602, 0.0097, 0.4965], ["O", "4e", 0.3005, 0.604, 0.8676], ["O", "4e", 0.3022, 0.729, 0.678], ["O", "4e", 0.3514, 0.1074, 0.8698], ["O", "4e", 0.3767, 0.2199, 0.0154], ["O", "4e", 0.4422, 0.032, 0.244]]}}, "values": {"formation_energy_eV_per_atom": -1.73, "energy_above_hull_meV_per_atom": 0, "cohesive_energy_eV_per_atom": 4.6, "band_gap_eV": 5.94, "gap_is_direct": true, "least_direct_gap_eV": 5.94, "density_g_per_cm3": 2.7, "volume_Å3_per_atom": 15.87, "magnetic_order": "none", "dimensions_of_bonding": 3, "is_polar": false, "nearest_neighbours_Å": {"S–O": 1.42, "Si–O": 1.77, "Ba–O": 2.68}, "neighbours": {"Ba": "9 O at 2.68 to 2.98 Å", "Si": "6 O (2 at 1.77 and 4 at 1.78 Å) [SiO₆ octahedron]", "S1, S3 and S4": "4 O at 1.42 to 1.64 Å", "S2": "4 O (3 at 1.44 and 1 at 1.73 Å)", "O1, O2, O8, O9, O10, O11, O12, O13 and O14": "1 S at 1.42 to 1.44 Å and 1 Ba at 2.68 to 2.98 Å", "O3 and O6": "2 S at 1.56 to 1.73 Å (121 to 126° apart)", "O4, O5 and O7": "1 S at 1.51 to 1.52 Å and 1 Si at 1.77 to 1.78 Å (S–O–Si 133 to 135°)"}, "lowest_mixture_of_other_formulas": [{"formula": "BaS4O13", "space_group": "C2/c", "share_of_atoms": 0.923, "formation_energy_eV_per_atom": -1.611, "structure_is_from": "the Materials Project"}, {"formula": "SiO2", "space_group": "P3_221", "share_of_atoms": 0.077, "formation_energy_eV_per_atom": -3.021, "structure_is_from": "the Materials Project"}], "energy_above_that_mixture_meV_per_atom": -11}, "notes_on_the_results": {"notes": ["DFT reaches this structure both by itself and after a learned potential has taken the relaxation's first steps. No distortion of lower symmetry was looked for, except any that an order of spins or orbitals brings, so the crystal may be unstable against one.", "Through its 9 O, Ba shares corners with 9 S. Through its 6 O, Si shares corners with 6 S. Through their 4 O, S1, S3 and S4 each share corners with 2 Ba, 1 Si and 1 S (S–O–S 121 to 126°). Through its 4 O, S2 shares corners with 3 Ba and 1 S (S–O–S 126°).", "The formation energy is relative to bcc Ba, diamond Si, orthorhombic S₈ and O₂ molecules.", "The relaxed crystal is itself among the listed phases, one built by analogy with a form of Sr₂SiS₈O₂₈.", "No moments survive from a start with parallel spins.", "The band gap is direct, at Γ."]}, "run_times": {"relaxation_and_ground_state": ["The learned potential PET-MAD, first guess at the structure, which DFT may not use (78 atoms): 23 s on 4 vCPUs (Intel Xeon).", "r²SCAN single point, 3 runs (78 atoms): from 33 s (45 k-points) to 60 s (8 k-points, spin-polarised) on 16 vCPUs, summing to 2.1 min.", "r²SCAN relaxation, 2 runs (78 atoms): 21 s (6 k-points, 7 steps) and 41 s (8 k-points, 11 steps) on 16 vCPUs (AMD EPYC).", "r²SCAN single point with band energies, 2 runs (78 atoms, 12 k-points): 88 s (bands at 7 k-points) and 2.3 min (bands at 68 k-points) on 16 vCPUs (Intel Xeon).", "Together these used 1.9 vCPU-hours."]}}